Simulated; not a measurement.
{"title": "HBr turning NH₂ into NH₃, on AlN(10-10), with one F on each top Al and one H on each top N (after 1 HBr)", "sort": "an anion's removal by an acid", "process": "chemical etching, by neutral molecules or atoms in a vacuum, with no ions, light or solvent", "equation": "*Al + *NH₂ + HBr(g) → *Al–Br + NH₃(g)", "notation": "A star marks an atom that is bound to the rest of the solid, a dot a dangling bond, and (g) one molecule or atom in the gas. A cation is written with every halogen that touches it, shared ones included, and without its other anions, so that isn't its valence.", "surface": "AlN(10-10), with one F on each top Al and one H on each top N. The surface had already been through *Al + *NH + HBr(g) → *Al–Br + *NH–H. Each earlier step gave the lowest such product that a search found, whatever its barrier.", "molecules": ["HBr, hydrogen bromide"], "series": [{"series": "A molecule parts over two of the surface's atoms (the etchant: HBr; the proton's relay: none; the earlier steps: 1 × HBr on one anion; the atoms to which its halves are drawn: a cation and NH₂)", "what_changes": "the surface and its site", "here": "AlN(10-10), with one F on each top Al and one H on each top N; Al and NH₂"}], "method": {"slab": "The slab was cut from the bulk crystal, with 4 bilayers and the same ending on its back. That and the lowest 2 bilayers are held. The best arrangements from annealing with the learned potential PET-MAD-S were at most 0.01 eV lower in DFT. For this record DFT relaxed all but the 60 held atoms of the slab's 122 (Al₄₈N₄₈H₁₃BrF₁₂), in a periodic cell of 10.56 by 9.95 Å at 118° (0.93 nm²) that is 27.5 Å high. The cell's sides and the held atoms' places were set beforehand, with our DFT code, another plane-wave PAW code.", "dft": "Plane-wave PAW DFT in VASP 6.6.1, with a cutoff of 500 eV, the Γ point alone, Gaussian smearing of 0.01 eV and a dipole correction. Each gas is one molecule in a box, at the same cutoff. The PAW datasets are VASP's Al, Br_GW, F_GW_new, H_GW and N_GW_new, whose projectors are applied in real space on slabs. Structures were converged on r²SCAN+rVV10's own forces, to 0.03 eV/Å unless a doubt says otherwise, by our optimiser, in which a learned potential only chooses the next point. A few later relaxations took BFGS steps instead. Each energy is then a single point from a fresh start, with its total moment held at a whole number. Where a closed shell on a slab had orbitals that polarise easily, or a narrow gap, a start with opposed moments was tried too, and a triplet if that won, if the gap was narrow or, in r²SCAN+rVV10, if one atom had filled and empty levels close together. A molecule with a small gap was tried at other total moments. Other methods began from r²SCAN+rVV10's moments, and on a slab kept an open shell's total. The lowest state is given, and that search can miss a lower one. The values in HSE06-D3(BJ), rev-vdW-DF2 and RPBE are such single points on r²SCAN+rVV10's structures, and not those methods' own minima or saddles. RPBE has no dispersion term, so can put a state that dispersion binds, as it does a large adsorbed molecule, far too high. Short launches in RPBE start each run, seed its spins, and print the charges of r²SCAN+rVV10's orbitals, which they then hold still. Their energies and forces, of which VASP can warn, aren't used. HSE06's exact exchange is on VASP's coarser grid (PRECFOCK = Fast), which by an estimate puts about 1% of such cases off by 0.02 to 0.05 eV, or over 10% of a small value.", "search": "Paths were searched with the potential PET-MAD (PET-MAD-S 1.6, learned from r²SCAN without spin), with D3(BJ) added. From 5 choices of reacting atoms it relaxed 113 poses with the bonds half made, tried to climb from 8 of them to saddles, and drove the bonds from 10 other starts, and found 7 paths, repeats included. The choices were of these sorts: over two bonded atoms; over two atoms that aren't bonded. 8 of the lowest paths were then tried in DFT. The record gives one that runs downhill from the gas if there is one, and otherwise the lowest, preferring those without side reactions. Each saddle has a negative curvature in DFT, and was followed down on both sides. A lower path, or another reaction altogether, may exist. Any barrier between the gas and the path's start wasn't searched for in DFT. Beside those counts, a second search from 26 new starts, with another learned potential, offered DFT two further paths. The lowest product was also sought by a second search, from new starts. DFT also relaxed another form of the surface before the step, which was built from another halogen's case.", "zero_point_terms": "They are harmonic, from the vibrations of 19 atoms at and around the reacting bonds, with all the others held. DFT's are from central differences of 0.03 Å, which soften the turning of an X–H, so that a free H₂'s or HF's reads up to about 200i cm⁻¹. "}, "known_errors": ["This sort of step hasn't been checked against measurements. Where 17 saddles from the same search were set against experiments, mostly for small molecules on silicon and metals, r²SCAN+rVV10's energy from the gas was off by 0.38 eV on average (70% of their mean size), and too low in 16. These checks, and any counts of repeated searches, are from calculations in our DFT code, another code. The quickest 26 of 28 steps that were searched afresh in both codes had the same sort of outcome, though in one a search found only a part of the path. Their r²SCAN+rVV10 barriers and other energies differed by a mean 0.018 eV (under 2%), and by at most 0.05 eV but for two reaction energies (0.13 and 0.28 eV), whose searches probably found different products. The other 2 weren't compared.", "In a random 44 steps with a whole barrier, a harder search from another seed moved that by a mean 0.04 eV (3%), and lowered no highest saddle by over 0.05 eV, but in two it found only a barrier 0.3 or 0.5 eV (5 or 48%) higher. Of eight with a partial or stray path, it lowered one by 1.05 eV (75% of those barriers' mean). Of 11 with no barrier, it gave a saddle in one. ", "Energies are electronic ones, extrapolated to no smearing, with no zero-point, thermal or entropy terms and no spin–orbit coupling. They hold for this slab and coverage, and the slab's size wasn't varied for this case.", "A surface that earlier steps prepared may not be in its lowest form. "], "doubts": ["Some of these results are doubtful; see the notes after them."], "reacting_bonds": {"mechanism_searched": "The molecule's Br goes to Al. Its H goes to NH₂, which leaves as NH₃.", "site_and_mechanism": "over two atoms that aren't bonded", "bonds_to_form": ["Al87–Br123", "N91–H124"], "bonds_to_break": ["Br123–H124"], "bonds_free_to_break_or_stay": ["N91–Al74", "N91–Al76"]}, "outcome": "One saddle was found on the path. Once what leaves is taken away, Br123 moves by 2.3 Å and bonds to Al76 and Al74. No path with both motions was calculated, and one may rise higher. The last earlier step costs about 1 eV or more in r²SCAN+rVV10, and the values here include the relief of any strain that it left.", "values": [{"quantity": "barrier, for a later part of the step", "definition": "The energy of the saddle less that of the adsorbed complex. The path itself starts 0.25 eV above the latter, and no barrier between those two was calculated.", "eV": {"r²SCAN+rVV10": 3.0, "HSE06-D3(BJ)": 3.01, "rev-vdW-DF2": 2.87, "RPBE": 3.2}, "agreement": "The slab's 3 methods with dispersion span 0.14 eV, or 5% of r²SCAN+rVV10's value.", "zero_point_term_to_add_eV": {"r²SCAN+rVV10": 0.05}}, {"quantity": "saddle's energy from the gas, for a later part of the step", "definition": "The energy of the saddle less that of the reactants apart. It's negative where the saddle lies below the gas's level.", "eV": {"r²SCAN+rVV10": 2.57, "HSE06-D3(BJ)": 2.56, "rev-vdW-DF2": 2.49, "RPBE": 3.26}, "agreement": "The slab's 3 methods with dispersion agree on the sign, and span 0.08 eV, or 3% of r²SCAN+rVV10's value. RPBE, without dispersion, has the same sign as r²SCAN+rVV10.", "zero_point_term_to_add_eV": {"r²SCAN+rVV10": 0.08}}, {"quantity": "reverse barrier, for a part of the step", "definition": "The energy of the saddle less that of the path's end.", "eV": {"r²SCAN+rVV10": 0.09, "HSE06-D3(BJ)": 0.07, "rev-vdW-DF2": 0.08, "RPBE": 0.08}, "agreement": "The slab's 3 methods with dispersion span 0.02 eV.", "zero_point_term_to_add_eV": {"r²SCAN+rVV10": -0.05}}, {"quantity": "largest rise", "definition": "Each method's own largest rise from one state to a later one, between the reactants and the products, among the states that it calculated. In r²SCAN+rVV10 it's from the adsorbed complex to the saddle.", "eV": {"r²SCAN+rVV10": 3.0, "HSE06-D3(BJ)": 3.01, "rev-vdW-DF2": 2.87, "RPBE": 3.26}, "agreement": "The slab's 3 methods with dispersion span 0.14 eV, or 5% of r²SCAN+rVV10's value.", "zero_point_term_to_add_eV": {"r²SCAN+rVV10": 0.05}}, {"quantity": "adsorption energy", "definition": "The energy of the adsorbed complex less that of the reactants apart. It's negative where the gas binds, before it reacts. Only places near the reacting sites were searched.", "eV": {"r²SCAN+rVV10": -0.43, "HSE06-D3(BJ)": -0.45, "rev-vdW-DF2": -0.38, "RPBE": 0.07}, "agreement": "The slab's 3 methods with dispersion agree on the sign, and span 0.07 eV, or 16% of r²SCAN+rVV10's value. RPBE, without dispersion, has the opposite sign to r²SCAN+rVV10.", "zero_point_term_to_add_eV": {"r²SCAN+rVV10": 0.03}}, {"quantity": "reaction energy"}, {"quantity": "reaction energy to the lowest product found"}, {"quantity": "reaction energy before anything leaves"}, {"quantity": "desorption energy of what leaves", "definition": "The energy of the products apart less that of the path's end. It includes the surface's relaxation afterwards, and no barrier to it was searched for. In r²SCAN+rVV10 its surface after the step lies 1.49 eV above the lowest product found, so a better way to the gas may need up to that much less.", "eV": {"r²SCAN+rVV10": -1.92, "HSE06-D3(BJ)": -2.04, "rev-vdW-DF2": -1.93, "RPBE": -2.57}, "agreement": "The slab's 3 methods with dispersion agree on the sign, and span 0.12 eV, or 6% of r²SCAN+rVV10's value. RPBE, without dispersion, has the same sign as r²SCAN+rVV10.", "zero_point_term_to_add_eV": {"r²SCAN+rVV10": -0.11}}, {"quantity": "reaction energy, from a lower form of the surface"}], "notes": ["No rate is given, since the barrier or the vibrations that were calculated don't support one."], "states": {"about": "All of these are r²SCAN+rVV10's, unless a key names another method. An atom's number is its place in the cell, and a bonded neighbour is any atom within about 1.3 times the sum of the covalent radii, which at a saddle can be a mere contact. Energies count from the surface before the step, with any arriving gas far away. An imaginary wavenumber is from DFT's curvature along a direction that the optimiser's model gave, so its size is roughly a lower limit. Stiff vibrations are the harmonic ones above 1300 cm⁻¹, of the atoms around the reacting bonds alone. A slab's gap and edges are those of the whole thin slab at its k-points, surface states and underside included, so they aren't the material's own. Where a molecule has no bound empty level, its LUMO is a state of its box. The dipole is the whole cell's, and is positive where its positive end is on top. Bader's charges are from VASP's smooth valence density, in basins that critic2 found, and in tests lay up to 0.23 e from those of our DFT code (about 6% of Si's, and 10% of H's). ", "in_order": [{"state": "the surface before the step", "is": "a minimum", "lengths_Å": {"N91–Al74": 1.89, "N91–Al76": 1.87}, "stiff_vibrations_per_cm": [1667, 3065, 3142, 3292, 3351], "bonded_neighbours_Å": {"Al74": "N80 1.86, N96 1.87, N67 1.88, N91 1.89", "Al76": "N93 1.86, N82 1.87, N91 1.87, N69 1.87", "Al87": "F101 1.66, N93 1.89, N81 1.89, N83 1.90", "N91": "H103 1.04, H122 1.04, Al76 1.87, Al74 1.89"}, "bader_charges_e": {"Al74": 2.41, "Al76": 2.41, "Al87": 2.44, "N91": -1.88}, "gap_eV": {"r²SCAN+rVV10": 4.79, "HSE06-D3(BJ)": 5.52}, "band_edges_from_the_vacuum_eV": {"r²SCAN+rVV10": {"highest_filled": -8.26, "lowest_empty": -3.47}, "HSE06-D3(BJ)": {"highest_filled": -8.85, "lowest_empty": -3.32}}, "dipole_e_Å": -0.1}, {"state": "the arriving gas", "is": "a molecule of HBr", "lengths_Å": {"Br123–H124": 1.42}, "stiff_vibrations_per_cm": [2650], "bonded_neighbours_Å": {"Br123": "H124 1.42", "H124": "Br123 1.42"}, "bader_charges_e": {"Br123": -0.13, "H124": 0.13}, "homo_lumo_gap_eV": {"r²SCAN+rVV10": 6.77, "HSE06-D3(BJ)": 7.31}}, {"state": "the adsorbed complex", "is": "a minimum off the path, the lowest that was found with the gas whole, which may lie at another site", "energy_eV": -0.43, "lengths_Å": {"Br123–H124": 1.43, "H124–F100": 2.09, "Br123–H105": 2.73}, "stiff_vibrations_per_cm": [1656, 2567, 3089, 3162, 3293, 3319], "bonded_neighbours_Å": {"F100": "Al88 1.67", "H105": "N93 1.03", "Br123": "H124 1.43", "H124": "Br123 1.43"}, "bader_charges_e": {"F100": -0.86, "H105": 0.48, "Br123": -0.16, "H124": 0.2, "sum over the atoms from the gas": 0.04}, "gap_eV": {"r²SCAN+rVV10": 4.77, "HSE06-D3(BJ)": 5.5}, "dipole_e_Å": -0.05}, {"state": "the path's start", "is": "a minimum", "energy_eV": -0.18, "lengths_Å": {"Al87–Br123": 3.96, "N91–H124": 3.81, "Br123–H124": 1.43, "N91–Al74": 1.91, "N91–Al76": 1.91}, "other_bonds_since_the_reactants": "Al87–F99 and Al89–F101 formed, and Al85–F99 parted"}, {"state": "the saddle", "is": "a saddle", "energy_eV": 2.57, "lengths_Å": {"Al87–Br123": 2.82, "N91–H124": 1.06, "Br123–H124": 1.99, "N91–Al74": 1.98, "N91–Al76": 2.69}, "angles_deg": {"H124–Br123–Al87": 86, "Br123–H124–N91": 146, "Al74–N91–H124": 149, "Al76–N91–H124": 66}, "stiff_vibrations_per_cm": [1466, 1540, 1606, 2695, 2962, 3229, 3323, 3329], "bonded_neighbours_Å": {"Al74": "N80 1.84, N96 1.85, N67 1.87, N91 1.98", "Al76": "N93 1.79, N69 1.80, N82 1.80", "Al87": "F99 1.73, F101 1.84, N93 1.97, N83 1.98, N81 2.06, Br123 2.82", "N91": "H103 1.03, H122 1.05, H124 1.06, Al74 1.98", "Br123": "Al85 2.54, Al87 2.82", "H124": "N91 1.06"}, "bader_charges_e": {"Al74": 2.41, "Al76": 2.36, "Al87": 2.48, "N91": -1.63, "Br123": -0.69, "H124": 0.47}, "gap_eV": {"r²SCAN+rVV10": 3.8, "HSE06-D3(BJ)": 4.56}, "dipole_e_Å": -0.14, "other_bonds_since_the_reactants": "Al85–Br123, Al87–F99 and Al89–F101 formed, and Al85–F99 parted"}, {"state": "the path's end", "is": "a minimum", "energy_eV": 2.48, "lengths_Å": {"Al87–Br123": 2.74, "N91–H124": 1.03, "Br123–H124": 2.28, "N91–Al74": 1.95, "N91–Al76": 3.09}, "stiff_vibrations_per_cm": [1476, 1528, 1609, 2570, 3268, 3309, 3336, 3381], "bonded_neighbours_Å": {"Al74": "N80 1.84, N96 1.85, N67 1.88, N91 1.95", "Al76": "N93 1.78, N69 1.80, N82 1.80", "Al87": "F99 1.73, F101 1.84, N93 1.97, N83 1.98, N81 2.06, Br123 2.74", "N91": "H103 1.02, H124 1.03, H122 1.08, Al74 1.95", "Br123": "Al85 2.51, Al87 2.74", "H124": "N91 1.03"}, "bader_charges_e": {"Al74": 2.4, "Al76": 2.34, "Al87": 2.48, "N91": -1.57, "Br123": -0.72, "H124": 0.51}, "gap_eV": {"r²SCAN+rVV10": 3.51, "HSE06-D3(BJ)": 4.24}, "dipole_e_Å": -0.11, "other_bonds_since_the_reactants": "Al85–Br123, Al87–F99 and Al89–F101 formed, and Al85–F99 parted"}, {"state": "the surface after the step", "is": "a minimum", "lengths_Å": {"Al87–Br123": 3.78}, "stiff_vibrations_per_cm": [3230, 3333], "bonded_neighbours_Å": {"Al74": "N80 1.83, N96 1.84, N67 1.87, Br123 2.50", "Al76": "N93 1.82, N82 1.84, N69 1.85, Br123 2.47", "Al87": "F99 1.70, F101 1.85, N93 1.92, N83 1.94, N81 2.05", "Br123": "Al76 2.47, Al85 2.48, Al74 2.50"}, "bader_charges_e": {"Al74": 2.38, "Al76": 2.38, "Al87": 2.47, "Br123": -0.82}, "gap_eV": {"r²SCAN+rVV10": 4.17, "HSE06-D3(BJ)": 4.9}, "band_edges_from_the_vacuum_eV": {"r²SCAN+rVV10": {"highest_filled": -7.85, "lowest_empty": -3.68}, "HSE06-D3(BJ)": {"highest_filled": -8.45, "lowest_empty": -3.54}}, "dipole_e_Å": -0.16, "other_bonds_since_the_reactants": "Al74–Br123, Al76–Br123, Al85–Br123, Al87–F99 and Al89–F101 formed, and Al85–F99 parted"}, {"state": "the leaving gas", "is": "a molecule of NH₃", "lengths_Å": {"N91–H124": 1.01}, "stiff_vibrations_per_cm": [1662, 1662, 3443, 3565, 3565], "bonded_neighbours_Å": {"N91": "H124 1.01, H103 1.01, H122 1.01", "H124": "N91 1.01"}, "bader_charges_e": {"N91": -1.2, "H124": 0.39}, "homo_lumo_gap_eV": {"r²SCAN+rVV10": 6.21, "HSE06-D3(BJ)": 6.76}}]}, "structures": {"about": "Positions in Å of the reacting groups and the atoms that hold them, with the vacuum along +z. The minima and saddles are r²SCAN+rVV10's. The slab is periodic in its plane, so two bonded atoms may be printed a cell apart.", "the path's start": "N67 0.27 -0.49 13.89; N69 2.99 0.95 13.85; Al74 -0.09 0.09 15.67; Al76 2.71 1.50 15.63; N80 -0.97 1.76 15.67; N81 4.23 -1.23 15.59; N82 1.82 3.17 15.58; N83 6.95 0.17 15.63; Al85 2.91 -2.10 16.53; Al87 5.36 0.02 16.74; N91 1.48 0.48 16.68; N93 4.35 1.64 16.46; N96 -1.05 -1.32 16.45; F99 5.19 -1.16 17.98; F101 6.38 1.02 17.90; H103 1.84 -0.28 17.27; H122 1.19 1.10 17.46; Br123 3.09 1.10 19.80; H124 2.91 2.50 19.57", "the saddle": "N67 0.28 -0.49 13.88; N69 3.01 0.91 13.81; Al74 -0.19 0.06 15.61; Al76 2.84 1.61 15.46; N80 -0.99 1.72 15.64; N81 4.21 -1.26 15.73; N82 1.83 3.10 15.55; N83 6.93 0.19 15.64; Al85 2.88 -1.96 16.88; Al87 5.38 0.01 16.85; N91 1.10 0.36 17.09; N93 4.36 1.64 16.42; N96 -1.11 -1.33 16.41; F99 5.93 -1.19 17.97; F101 6.31 1.21 17.89; H103 0.77 -0.43 17.67; H122 0.74 1.15 17.67; Br123 3.37 -0.37 18.80; H124 2.10 0.35 17.44", "the path's end": "N67 0.27 -0.49 13.90; N69 3.02 0.90 13.80; Al74 -0.22 0.02 15.64; Al76 2.89 1.63 15.44; N80 -0.98 1.70 15.66; N81 4.22 -1.26 15.71; N82 1.84 3.08 15.55; N83 6.93 0.19 15.64; Al85 2.86 -1.85 16.86; Al87 5.37 0.02 16.85; N91 0.83 0.22 17.28; N93 4.39 1.67 16.39; N96 -1.16 -1.36 16.42; F99 5.92 -1.19 17.97; F101 6.31 1.22 17.88; H103 0.97 -0.66 17.78; H122 0.02 0.62 17.85; Br123 3.36 -0.21 18.70; H124 1.61 0.79 17.64"}, "notes_on_the_results": {"doubts": ["The search met a form of the surface 0.49 eV below the one that it began from, and energies count from the lower. A state that doesn't share that form may be too high by about as much.", "What leaves is still bonded at the path's end (Al74–N91), yet its leaving costs little or nothing. The surface's rearrangement afterwards probably hides that cost, so the desorption energy and the largest rise may be far too low.", "Another proposed path, which might be lower, came to nothing in DFT. The path has a hump, at which no saddle was found.", "By the path's start F99 and F101 have already moved by over 1 Å, with Al87–F99 and Al89–F101 formed, and Al85–F99 parted. No saddle was located for that, and one may lie higher."]}, "run_times": ["search for the lowest product with the learned potential PET-MAD and D3(BJ), 2 runs (122 to 124 atoms): 328 to 385 s each on 16 vCPUs (AMD EPYC, Intel Xeon).", "r²SCAN+rVV10 relaxation in VASP, with the learned potential PET-MAD choosing the steps, 15 runs (120 to 124 atoms): 175 to 870 s each on 32 vCPUs (AMD EPYC, Intel Xeon).", "r²SCAN+rVV10 single point in VASP, after a rough start in RPBE, 20 runs (120 to 124 atoms): 178 to 395 s each on 32 vCPUs (AMD EPYC, Intel Xeon).", "r²SCAN+rVV10 relaxation of a molecule in VASP, with the learned potential PET-MAD choosing the steps, 3 runs (2 to 4 atoms): 61 to 102 s each on 8 vCPUs (AMD EPYC).", "r²SCAN+rVV10 single point of a molecule in VASP, after a rough start in RPBE, 3 runs (2 to 4 atoms): 95 to 125 s each on 8 vCPUs (AMD EPYC, Intel Xeon).", "relaxations with the learned potential PET-MAD and D3(BJ), 2 runs (120 to 122 atoms): 207 to 479 s each on 8 vCPUs (AMD EPYC, Intel Xeon).", "search for the step's paths with the learned potential PET-MAD and D3(BJ) (124 atoms): 3,050 s on 16 vCPUs (Intel Xeon).", "starts for a second search with the learned potential PET-MAD and D3(BJ) (124 atoms): 573 s on 8 vCPUs (AMD EPYC).", "searches for saddles and their ends with a learned potential, and not DFT (124 atoms): 68 s on one shared H100.", "single points on a second search's paths with the learned potential PET-MAD and D3(BJ) (124 atoms): 203 s on 4 vCPUs (AMD EPYC).", "r²SCAN+rVV10 search for saddles and their ends in VASP, with the learned potential PET-MAD choosing the steps (124 atoms): 19,602 s on 32 vCPUs (AMD EPYC).", "first guesses at the step's saddles with the learned potential PET-MAD and D3(BJ) (124 atoms): 523 s on 16 vCPUs (AMD EPYC).", "relaxations with a learned potential, and not DFT (120 atoms): 29 s on one shared H100.", "checks of the proposed structures with the learned potential PET-MAD and D3(BJ) (124 atoms): 43 s on 8 vCPUs (Intel Xeon).", "r²SCAN+rVV10 relaxation in VASP, by BFGS steps, 2 runs (120 to 122 atoms): 587 to 727 s each on 32 vCPUs (AMD EPYC).", "rev-vdW-DF2 single point in VASP, after a rough start in RPBE, 7 runs (120 to 124 atoms): 131 to 484 s each on 16 vCPUs (AMD EPYC, Intel Xeon).", "RPBE single point in VASP, after a rough start in RPBE, 7 runs (120 to 124 atoms): 99 to 182 s each on 16 vCPUs (AMD EPYC, Intel Xeon).", "HSE06-D3(BJ) single point in VASP, after a rough start in RPBE, 7 runs (120 to 124 atoms): 225 to 505 s each on 32 vCPUs (AMD EPYC, Intel Xeon).", "rev-vdW-DF2 single point of a molecule in VASP, after a rough start in RPBE, 2 runs (2 to 4 atoms): 32 to 33 s each on 8 vCPUs (AMD EPYC).", "RPBE single point of a molecule in VASP, after a rough start in RPBE, 2 runs (2 to 4 atoms): 15 to 18 s each on 8 vCPUs (AMD EPYC).", "HSE06-D3(BJ) single point of a molecule in VASP, after a rough start in RPBE, 2 runs (2 to 4 atoms): 23 to 27 s each on 8 vCPUs (AMD EPYC).", "r²SCAN+rVV10 force constants by finite differences in VASP, 5 runs (120 to 124 atoms): 4,549 to 6,760 s each on 32 vCPUs (AMD EPYC, Intel Xeon).", "r²SCAN+rVV10 force constants by finite differences in VASP, 2 runs (2 to 4 atoms): 238 to 451 s each on 8 vCPUs (AMD EPYC)."]}